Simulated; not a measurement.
{"formula": "MnSb3", "space_group": "Im-3", "property": "Bader charges", "method": {"name": "r²SCAN+rVV10, with Bader's analysis of the density", "program": "our DFT code", "known_error": "In our tests on over 100 crystals, our DFT code's and VASP's mean charges of an element differed by 0.01 e in the median, and by about 0.3 e at most, in perchlorates, where our DFT code's match a calculation with all the electrons."}, "notes": ["A Bader charge is not an oxidation state: in a salt it's usually smaller, and in an alloy it also counts how the atoms share the space.", "Our own script averages the atoms' charges, and gives any maximum of the density on a bond between two like atoms of a non-metal or metalloid to those atoms.", "Electrons between the atoms, as in an electride, count as an atom's unless the density has a maximum there.", "The values leave out spin–orbit coupling.", "The remaining notes are on the crystal's structure and ground state.", "r²SCAN+rVV10 can give a metal moments that are too large, or that the real one lacks, and can choose the wrong order."], "caution": "The crystal's structure or ground state is in some doubt; see the notes after the results.", "structure": {"cell": {"a": 9.547}, "sites": [["Mn", "8c", 0.25, 0.25, 0.25], ["Sb", "24g", 0, 0.15, 0.345]], "relaxed_in": "r²SCAN+rVV10", "starting_structure": "a calculated one, made by putting other elements into a structure from the Materials Project or the Crystallography Open Database and relaxing it with the learned potential PET-OMat"}, "values": {"mean_charges_e": {"Mn": 0.61, "Sb": -0.2}, "mean_basin_volumes_Å3": {"Mn": 14.1, "Sb": 31.3}}, "ground_state": {"method": "r²SCAN+rVV10", "program": "our DFT code", "energy_above_hull_meV_per_atom": 65, "magnetic_order": "antiferromagnetic"}, "notes_on_the_results": {"notes": ["The remaining notes are on the crystal's structure and ground state.", "In its magnetic order, a distortion strains the crystal by up to 0.5% and shifts atoms by up to 0.01 Å, which is averaged out in the structure that is given."]}, "run_times": {"this_property": ["Our DFT code, r²SCAN+rVV10 single point with Bader charges (32 atoms, 108 k-points, spin-polarised): 4.8 min on 16 vCPUs (Intel Xeon)."]}}